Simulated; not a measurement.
{"material": "amorphous SiO₂/largely crystalline HfO₂ with an oxide layer of 75% Sc and 25% Mo", "family": "dipole layers between amorphous silica and largely crystalline hafnia", "design": {"dopant": "Sc", "codopant": "Mo", "share": 25}, "added_cations_1e14_per_cm2": {"Mo": 1.81, "Sc": 5.44}, "method": "Learned potentials made this structure. NEP89 quenched the two films, and PET-MAD relaxed them, and then, with every mass set to 25 u, melted the middle of the stack at 5000 K, held it at 3200 K for 4.5 ps, cooled it to 1400 K in 9 ps and then to 100 K, and relaxed it. r²SCAN at 500 eV (PAW, Γ point, dipole correction) then relaxed it for up to 12 steps, towards 0.12 eV/Å. Atoms tagged 0 stayed where the potentials put them, and those tagged 2 moved as one body. The undoped stacks' and crystalline oxides' values were calculated beforehand in the DFT code, with the same PAW files. A threshold shift is the vacuum step of a blank, which is the same stack with a layer of HfO₂, less this stack's.", "check_against_measurements": "This method missed its check: for six elements, differences between mean shifts were 0.32 V off, where 0.25 was allowed and predicting no change gives 0.44. That supports a large change's direction, and not its size. The other quantities are unchecked. No measured shift was compared for Mo. Measured with Sc alone, in other stacks: −0.05 V for a whole film of its oxide, with fixed charge taken out (Adachi et al., ECS Transactions 11(4), 157, 2007).", "limits": "There is no silicon channel, gate metal or fixed charge, and the layer was put at the interface by hand. The potentials have no explicit long-range electrostatics. PET-MAD's energies favour large dipoles more than r²SCAN's do, so it probably exaggerates differences between layers. The slab's free faces can set its gap. The melt's height is fixed by an assumed volume for each oxide, which the added thickness mostly repeats.", "note": "This is one small glass. Its step scatters from glass to glass by 0.6 to 1.2 V, depending on the layer, so only the mean of many is a prediction. A state's shares are as the DFT code divides it among the atoms, and another division would give other shares.", "zero_of_the_shifts": "The blank only adds HfO₂ to HfO₂, which should shift nothing, yet its vacuum step lies 0.26 ± 0.05 V from that of the stack with no layer, for an unknown cause. So the zero of these shifts is unsure by about that much, and those from the blank were mostly more negative than the measured ones. This layer's mean shift is negative from the blank and positive from the stack with no layer, so the calculation doesn't show which way it moves a threshold.", "threshold_shift_of_all_cells_V": {"mean": -0.052, "standard_error": 0.078, "cells": 125, "mean_from_the_stack_with_no_layer": 0.204}, "r2SCAN": {"vacuum_step_hafnia_less_silica_eV": -1.758, "slab_gap_eV": 2.718, "highest_filled_state_shares": {"Si": 0.02, "O": 0.95, "Hf": 0.01, "Sc": 0.01, "Mo": 0.0}, "lowest_empty_state_shares": {"Si": 0.0, "O": 0.36, "Hf": 0.01, "Sc": 0.05, "Mo": 0.57}, "threshold_shift_V": 0.34, "largest_force_left_eV_per_angstrom": 0.058, "dopants": {"Mo": {"effective_coordination_number": 4.51, "oxygen_bond_angstrom": 1.833, "share_of_its_oxygens_on_Si": 0.1, "share_of_its_oxygens_on_Hf": 0.3}, "Sc": {"effective_coordination_number": 5.12, "oxygen_bond_angstrom": 2.08, "share_of_its_oxygens_on_Si": 0.37, "share_of_its_oxygens_on_Hf": 0.59}}, "Si_O_Si_bridges": 43, "oxygens_on_one_Si": 10, "O_O_bonds": 0}, "structure_from_the_learned_potentials": {"cell_angstrom": [10.5, 10.5, 29.0], "elements": "Si O O Si Si Si Si O O Si Si O Si O O O O O O Si O O Si O O O O Si O Si O Si O O O O O O Si O O O Si O Si O Si Si O Si O Si Si O O Si O O O O O O O Si O Si O O O O O O O O O Hf Hf Hf O O O Hf O Hf O Hf O Hf Hf Hf O O O Hf O O Hf Hf O O Hf Hf O O O Hf O O Hf O O Hf O O O O O Hf Hf O O Hf O O Hf O O Hf Hf O O O O O O O O O O O Hf O O O O Sc O Sc O O Mo Sc O O O O O O O O O O Sc Mo Sc Sc O", "tags": "00011000001101010111011001100101111101110100111110001101111001001010101012121222221222212211211211212121112211121121212211221222211121121121112211111111111111111111111", "positions_angstrom": [[0.76, 0.581, 5.815], [4.452, 4.374, 7.981], [8.65, 3.185, 6.704], [4.254, 3.818, 11.871], [9.689, 5.267, 10.291], [4.683, 7.5, 6.514], [5.706, 1.906, 5.907], [0.191, 9.733, 6.521], [2.17, 0.05, 5.162], [8.631, 1.666, 6.115], [5.94, 8.494, 9.796], [4.493, 7.83, 10.27], [9.533, 9.768, 7.664], [0.857, 3.1, 13.006], [4.379, 6.017, 5.901], [0.536, 4.891, 11.184], [1.183, 1.844, 6.74], [1.88, 1.343, 11.263], [8.362, 4.964, 11.25], [8.43, 1.505, 12.901], [5.341, 3.475, 5.642], [5.69, 9.862, 8.923], [7.319, 4.223, 12.321], [3.704, 10.429, 7.417], [3.813, 7.754, 7.87], [3.742, 10.167, 12.083], [9.933, 6.821, 9.817], [9.352, 4.511, 7.308], [2.787, 3.875, 6.004], [1.351, 4.605, 12.558], [4.206, 8.718, 5.524], [0.136, 5.601, 15.28], [10.204, 9.532, 9.16], [9.747, 1.316, 11.933], [8.876, 2.084, 14.38], [7.688, 0.063, 13.012], [7.197, 1.58, 5.364], [5.711, 8.777, 13.506], [3.242, 4.368, 9.046], [3.09, 10.406, 15.086], [8.646, 0.603, 7.357], [5.707, 4.518, 12.062], [1.56, 3.396, 6.951], [2.054, 3.38, 8.496], [3.194, 7.441, 9.338], [3.924, 3.758, 10.32], [0.198, 8.287, 10.147], [3.509, 1.056, 11.352], [1.824, 8.18, 9.791], [7.62, 7.162, 7.663], [9.89, 1.242, 5.121], [4.726, 0.668, 8.447], [7.048, 9.104, 12.663], [4.186, 2.245, 12.278], [8.622, 8.436, 7.66], [0.772, 1.544, 12.389], [6.873, 7.281, 9.139], [4.034, 1.167, 9.804], [2.977, 4.644, 12.502], [9.582, 4.357, 8.904], [0.354, 4.46, 6.672], [10.419, 8.543, 11.706], [4.675, 0.869, 5.187], [4.265, 4.461, 6.356], [0.984, 0.852, 13.826], [3.661, 10.243, 5.792], [2.76, 5.872, 9.36], [8.454, 5.859, 7.079], [0.898, 5.531, 13.795], [5.608, 1.663, 7.524], [7.487, 2.6, 12.172], [6.298, 7.531, 6.776], [7.626, 1.773, 19.716], [6.515, 1.564, 23.876], [1.638, 8.689, 16.631], [5.077, 1.563, 22.35], [6.215, 1.441, 18.223], [10.332, 5.058, 22.346], [6.189, 10.312, 22.064], [8.96, 5.057, 23.814], [3.663, 6.818, 21.871], [10.327, 1.562, 22.348], [4.586, 0.354, 17.975], [5.075, 8.564, 22.356], [3.661, 10.316, 21.868], [7.662, 10.311, 23.448], [8.922, 3.302, 21.863], [3.732, 6.711, 19.76], [7.665, 6.81, 23.449], [7.666, 3.307, 23.446], [5.51, 3.1, 15.525], [7.219, 7.092, 18.741], [3.704, 8.568, 23.828], [6.462, 7.327, 15.038], [4.996, 5.091, 20.161], [8.915, 6.812, 21.864], [3.685, 10.461, 19.667], [8.677, 10.428, 19.76], [1.263, 8.563, 23.876], [4.426, 7.687, 15.282], [2.412, 6.812, 23.453], [7.64, 3.606, 15.673], [6.198, 3.311, 22.055], [7.857, 3.841, 17.742], [6.789, 8.96, 11.094], [3.73, 3.391, 19.65], [0.949, 3.31, 22.055], [6.521, 5.059, 23.876], [8.861, 3.38, 19.59], [7.936, 7.915, 13.361], [2.15, 7.091, 18.584], [2.414, 3.31, 23.45], [2.455, 1.804, 19.61], [4.464, 8.587, 20.164], [0.942, 6.812, 22.062], [9.76, 8.576, 20.154], [0.94, 10.313, 22.062], [1.035, 5.105, 18.498], [2.41, 10.314, 23.452], [8.956, 8.562, 23.819], [7.218, 8.692, 16.045], [8.796, 6.663, 19.781], [3.705, 1.563, 23.825], [3.67, 3.309, 21.867], [6.402, 5.355, 18.288], [6.19, 6.813, 22.065], [1.269, 5.06, 23.876], [10.326, 8.563, 22.348], [5.081, 5.06, 22.352], [10.114, 6.659, 18.273], [5.132, 3.329, 18.053], [2.425, 4.99, 19.976], [8.912, 10.313, 21.862], [4.576, 6.386, 17.941], [1.815, 9.962, 19.074], [6.516, 8.562, 23.879], [7.404, 1.537, 16.55], [7.268, 10.131, 18.426], [1.263, 1.566, 23.877], [2.636, 2.787, 15.286], [0.87, 1.294, 18.52], [4.936, 1.619, 20.213], [3.709, 5.061, 23.821], [8.955, 1.557, 23.821], [3.824, 5.183, 15.602], [9.962, 8.19, 13.636], [1.315, 5.702, 16.42], [3.751, 9.08, 13.711], [0.954, 1.064, 16.463], [9.853, 10.263, 18.087], [3.896, 3.573, 16.208], [3.14, 6.907, 16.584], [6.748, 5.584, 16.202], [9.715, 6.875, 15.12], [0.072, 3.242, 18.321], [7.646, 4.932, 19.963], [9.849, 4.178, 15.577], [1.622, 8.643, 13.98], [10.101, 1.451, 20.155], [10.182, 5.014, 20.195], [2.739, 3.808, 17.78], [9.956, 9.684, 15.14], [0.605, 8.463, 18.432], [1.384, 9.905, 15.31], [0.441, 2.455, 15.071], [8.307, 10.2, 16.543], [7.572, 4.624, 13.861]]}, "structure_after_r2SCAN": {"cell_angstrom": [10.5, 10.5, 29.0], "elements": "Si O O Si Si Si Si O O Si Si O Si O O O O O O Si O O Si O O O O Si O Si O Si O O O O O O Si O O O Si O Si O Si Si O Si O Si Si O O Si O O O O O O O Si O Si O O O O O O O O O Hf Hf Hf O O O Hf O Hf O Hf O Hf Hf Hf O O O Hf O O Hf Hf O O Hf Hf O O O Hf O O Hf O O Hf O O O O O Hf Hf O O Hf O O Hf O O Hf Hf O O O O O O O O O O O Hf O O O O Sc O Sc O O Mo Sc O O O O O O O O O O Sc Mo Sc Sc O", "tags": "00011000001101010111011001100101111101110100111110001101111001001010101012121222221222212211211211212121112211121121212211221222211121121121112211111111111111111111111", "positions_angstrom": [[0.76, 0.581, 5.815], [4.452, 4.374, 7.981], [8.65, 3.185, 6.704], [4.325, 3.898, 11.842], [9.742, 5.326, 10.232], [4.683, 7.5, 6.514], [5.706, 1.906, 5.907], [0.191, 9.733, 6.521], [2.17, 0.05, 5.162], [8.631, 1.666, 6.115], [5.971, 8.502, 9.775], [4.533, 7.831, 10.278], [9.533, 9.768, 7.664], [0.984, 3.222, 12.926], [4.379, 6.017, 5.901], [0.607, 4.963, 11.096], [1.183, 1.844, 6.74], [1.999, 1.454, 11.184], [8.415, 5.061, 11.177], [8.574, 1.603, 12.784], [5.341, 3.475, 5.642], [5.677, 9.853, 8.906], [7.399, 4.294, 12.23], [3.704, 10.429, 7.417], [3.813, 7.754, 7.87], [3.864, 10.243, 11.986], [9.983, 6.868, 9.743], [9.352, 4.511, 7.308], [2.787, 3.875, 6.004], [1.44, 4.731, 12.462], [4.206, 8.718, 5.524], [0.276, 5.72, 15.174], [10.227, 9.563, 9.14], [9.88, 1.45, 11.804], [9.04, 2.182, 14.251], [7.886, 0.134, 12.89], [7.197, 1.58, 5.364], [5.898, 8.914, 13.413], [3.242, 4.373, 9.039], [3.284, 10.515, 14.925], [8.646, 0.603, 7.357], [5.784, 4.585, 12.008], [1.56, 3.396, 6.951], [2.054, 3.38, 8.496], [3.231, 7.442, 9.342], [3.947, 3.781, 10.31], [0.253, 8.32, 10.094], [3.613, 1.157, 11.324], [1.873, 8.21, 9.762], [7.62, 7.162, 7.663], [9.89, 1.242, 5.121], [4.726, 0.668, 8.447], [7.226, 9.184, 12.548], [4.265, 2.333, 12.285], [8.622, 8.436, 7.66], [0.89, 1.674, 12.292], [6.877, 7.264, 9.133], [4.124, 1.263, 9.785], [3.069, 4.782, 12.447], [9.582, 4.357, 8.904], [0.354, 4.46, 6.672], [10.497, 8.586, 11.651], [4.675, 0.869, 5.187], [4.265, 4.461, 6.356], [1.123, 0.958, 13.714], [3.661, 10.243, 5.792], [2.778, 5.88, 9.367], [8.454, 5.859, 7.079], [0.959, 5.713, 13.646], [5.608, 1.663, 7.524], [7.583, 2.674, 12.079], [6.298, 7.531, 6.776], [7.862, 1.906, 19.541], [6.742, 1.709, 23.7], [1.863, 8.811, 16.484], [5.304, 1.708, 22.174], [6.424, 1.556, 18.077], [10.559, 5.203, 22.17], [6.416, 10.457, 21.887], [9.187, 5.202, 23.638], [3.89, 6.963, 21.694], [10.554, 1.707, 22.171], [4.793, 0.468, 17.802], [5.301, 8.709, 22.179], [3.888, 10.461, 21.691], [7.889, 10.456, 23.272], [9.148, 3.448, 21.686], [3.958, 6.854, 19.578], [7.892, 6.956, 23.272], [7.892, 3.453, 23.27], [5.697, 3.196, 15.342], [7.454, 7.219, 18.548], [3.931, 8.713, 23.652], [6.666, 7.431, 14.898], [5.226, 5.229, 19.989], [9.142, 6.958, 21.687], [3.898, 10.594, 19.496], [8.902, 10.57, 19.59], [1.49, 8.708, 23.699], [4.608, 7.776, 15.128], [2.639, 6.958, 23.276], [7.817, 3.691, 15.532], [6.425, 3.456, 21.878], [8.071, 3.952, 17.591], [6.905, 9.01, 10.999], [3.961, 3.532, 19.476], [1.176, 3.455, 21.879], [6.748, 5.204, 23.699], [9.085, 3.516, 19.408], [8.091, 7.977, 13.248], [2.365, 7.224, 18.428], [2.641, 3.455, 23.273], [2.691, 1.944, 19.433], [4.693, 8.729, 19.993], [1.168, 6.957, 21.886], [9.984, 8.714, 19.981], [1.166, 10.459, 21.885], [1.264, 5.238, 18.347], [2.637, 10.459, 23.276], [9.183, 8.708, 23.642], [7.39, 8.804, 15.91], [9.018, 6.8, 19.6], [3.932, 1.708, 23.648], [3.897, 3.454, 21.69], [6.623, 5.483, 18.126], [6.417, 6.958, 21.888], [1.495, 5.205, 23.699], [10.553, 8.708, 22.172], [5.308, 5.205, 22.175], [10.341, 6.791, 18.11], [5.355, 3.457, 17.876], [2.658, 5.126, 19.815], [9.138, 10.458, 21.685], [4.791, 6.513, 17.775], [2.032, 10.094, 18.922], [6.743, 8.707, 23.702], [7.603, 1.653, 16.406], [7.475, 10.258, 18.281], [1.49, 1.711, 23.7], [2.806, 2.917, 15.136], [1.096, 1.427, 18.37], [5.171, 1.75, 20.031], [3.936, 5.206, 23.644], [9.182, 1.702, 23.644], [4.022, 5.287, 15.43], [10.11, 8.255, 13.579], [1.502, 5.815, 16.261], [3.936, 9.151, 13.588], [1.166, 1.166, 16.324], [10.063, 10.408, 17.926], [4.097, 3.681, 16.041], [3.343, 7.016, 16.423], [6.938, 5.683, 16.059], [9.825, 6.981, 15.098], [0.3, 3.372, 18.143], [7.878, 5.069, 19.796], [10.031, 4.28, 15.446], [1.789, 8.744, 13.852], [10.332, 1.594, 19.992], [10.413, 5.152, 20.021], [2.962, 3.946, 17.621], [10.138, 9.774, 15.038], [0.82, 8.602, 18.269], [1.584, 10.014, 15.163], [0.631, 2.568, 14.969], [8.501, 10.308, 16.38], [7.709, 4.721, 13.747]]}, "run_times": ["melt and quench of 2 cells with the learned potential PET-MAD, 64 runs (167 atoms): 2,486 to 5,265 s each on 4 vCPUs (AMD EPYC, Intel Xeon).", "r²SCAN relaxation, 127 runs (167 atoms): 100 to 968 s each on 16 vCPUs (AMD EPYC, Intel Xeon).", "HSE06 single point, 4 runs (167 atoms): 435 to 449 s each on 16 vCPUs (AMD EPYC)."]}